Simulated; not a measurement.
{"property": "binding of a point defect to a dislocation", "host": "GaN", "host_structure": "wurtzite", "dislocation": "threading edge (a-type) dislocation", "burgers_vector": "1/3⟨11-20⟩, 3.18 Å long", "line": "[0001]", "glide_plane": "{1-100}", "form": "8 ring (rings as seen along the line), which in r²SCAN lies 0.12 eV/Å above the lowest form found", "defect": "Mg in place of Ga", "series": ["Substitutes for Ga, and its vacancy, at the threading edge (a-type) dislocation (8 ring) in GaN, by defect", "Mg in place of Ga at the dislocations of GaN, by dislocation"], "definition": "The defect's energy in the perfect crystal less that at its best place found at the core, each over the same cell without it, so that a positive value means attraction. The defect is defined by the atoms added and removed, and may take any shape. The main value has the Fermi level at the middle of each method's own gap, and on each side the charge that HSE06 makes stable there, among those found. The cores' own bands keep their filling.", "cell": "A periodic cell of 680 atoms, 10.4 Å long along the line, has two straight dislocations of opposite sign. Each lies 18 Å from the nearest other, and the cell was strained to cancel its mean stress, except along the line. One dislocation takes the defect.", "method": "Plane-wave PAW DFT in our DFT code, at 0 K, with no vibrations or spin–orbit coupling. Every run has a cutoff of 330 eV (the middle of its fade, and below the program's default for many elements) and Gaussian smearing of 0.01 eV. r²SCAN relaxed the structures, at its own lattice. The values in HSE06 and a dielectric-dependent r²SCAN hybrid (18.4% exact exchange, which is 1/ε∞ in r²SCAN) are single points on those. Each supercell's energy follows our DFT code's search for lower electronic states, magnetic ones included. The reference is a perfect supercell of 672 atoms with the same length along the line. Forces are under 0.02 eV/Å, at the k-point (¼, ¼, ¼). Charged cells have Kumagai and Oba's correction, with r²SCAN's static permittivity (a mean of 9.9), and the two cells are aligned by the potential at the atoms farthest from the cores. A charge counts only where our own test finds its carriers bound to the defect, and not spread through the cell or along a core. A carrier that only a hybrid's own relaxation would trap is missed.", "search": "At the core the learned potential PET-MAD made 61 relaxations, from unlike sites and from random leaps. At each charge of the main search another learned potential relaxed 41 starts. DFT relaxed 11 structures: the lowest of those and some sites picked for their strain or bonding, and at other charges its own lowest. The perfect crystal was searched likewise, with 4 in DFT.", "known_errors": "This kind of calculation missed its small check against measurements. In Si, r²SCAN binds neutral O 44% and neutral B 90% more strongly than measured, and neutral Au 53% more weakly, though measurements average over sites. A weaker check of sites, mostly against images of nitride alloys, passed with 9 of 10: in eight cases in GaN, AlN and diamond (four from one experiment) r²SCAN puts the solute on the observed side of the core, as its size alone would, and in GaN it picks the dislocation that gathers more Al, but not the one that gathers more Mg. Binding energies in other hosts, and the charge levels, are unchecked. In 15 repeats, a cell with 1.8 times the atoms changed r²SCAN's binding by 0.025 eV (3%) on average, and by up to 0.08 eV (20%) for a charged dopant in GaAs. In 5, a longer line changed it by 0.016 eV (1%) on average. In 29 random cases, two searches from different seeds, one twice as wide and neither with exchanges of atoms, gave main values within 0.05 eV in 25. For a vacancy and an interstitial in SiC they differed by 0.6 and 0.7 eV (19 and 66%). In 6 cases the energy at some charge differed by over 0.1 eV, so the other charges and the levels are less sure. On 67 bindings in 14 semiconductors, r²SCAN in VASP differed by 0.024 eV (2%) on average, and at most by 0.18 eV (43%), for Cu in InP. That leaves out five in which VASP ended in another spin state, and those in which it gave no value. In 58 tests of r²SCAN, PBEsol and RPBE on small cells, these settings gave forces within 0.5% of those at 600 eV with the default cores.", "doubts": ["Some of these results are doubtful; see the notes after them."], "charge": {"at_the_core": -1, "in_the_perfect_crystal": -1}, "binding_energy_eV": {"r²SCAN": 1.09, "HSE06": 1.11, "dielectric-dependent r²SCAN hybrid": 1.17}, "agreement": "All find attraction. They span 0.08 eV, or 7% of their mean size.", "second_code": {"about": "r²SCAN single points on the same structures and k-points, in VASP at 520 eV with its own PAW files and from the same starting moments, with the charge −1 on both sides.", "binding_eV": {"VASP": 1.06, "our DFT code": 1.09}}, "by_charge": {"+1": {"r²SCAN at the core": "leaves holes in a band", "r²SCAN in the perfect crystal": "leaves holes in a band"}, "0": {"r²SCAN at the core": "5 N at 2.14–2.44 Å, 1.0 μB", "r²SCAN in the perfect crystal": "4 N at 2.04–2.05 Å, 1.0 μB", "binding_eV": {"r²SCAN": 1.6, "HSE06": 1.75}}, "−1": {"r²SCAN at the core": "4 N at 2.10–2.31 Å, 0.0 μB", "r²SCAN in the perfect crystal": "4 N at 2.04–2.05 Å, 0.0 μB", "binding_eV": {"r²SCAN": 1.09, "HSE06": 1.11}}}, "charge_levels": {"about": "Transitions between the charges that count, in eV above the perfect crystal's valence edge, so with no shallow, hydrogen-like ones. HSE06 has only the charges that r²SCAN makes stable in or near its gap, at the core or in the crystal. The core's are given only within the window in which the clean core stays neutral, as judged by the clean array's bands and by opening or forming a bond to trap two carriers, with like trials of one. Here it's narrowed by a deeper trap, which separate runs found by relaxing a guest's charged form without the guest.", "r²SCAN": {"crystal's_gap": 2.37, "in_the_perfect_crystal": {"0/−1": 0.07}, "window": [0.5, 2.03], "at_the_core": {"0/−1": 0.59}, "binding_eV_with_the_Fermi_level_at_the_window's_ends": [1.18, 1.09]}, "HSE06": {"crystal's_gap": 3.21, "in_the_perfect_crystal": {"0/−1": 0.11}, "window": [0.65, 2.76], "at_the_core": {"0/−1": 0.75}, "binding_eV_with_the_Fermi_level_at_the_window's_ends": [1.21, 1.11]}}, "by_place": {"about": "r²SCAN's binding at each unlike place that it relaxed, with the charge −1 there and in the perfect crystal.", "columns": ["x from the core's middle (Å)", "y", "the clean site's volume (% over the crystal's)", "nearest atoms", "binding (eV)"], "rows": [[-0.1, 2.4, 15.6, "4 N at 2.10–2.31 Å", 1.09], [-1.8, 1.5, 10.4, "5 N at 2.12–2.57 Å", 1.01], [1.6, 1.4, 10.7, "5 N at 2.14–2.42 Å", 0.8], [0.0, -0.3, 6.8, "3 N at 1.98–2.05 Å", 0.23], [-12.0, 0.3, -1.0, "4 N at 2.02–2.04 Å", -0.05, "between the dislocations"], [1.4, -1.4, -8.3, "4 N at 1.97–2.00 Å", -0.44]]}, "structures_in_r²SCAN": {"about": "Of the main states. Atoms are given in Å from the guest, with z along the line, and at the core y normal to {1-100}. The crystal's nearest neighbours are 1.95 Å apart. A Löwdin charge depends on its basis, and suits only a comparison of the two places.", "clean_core": {"period_ang": 5.18, "in_5.18_ang_of_line": {"rings_of_3_4_5_or_7_atoms": {}, "atoms_without_their_four_usual_neighbours": {"Ga bonded to 3 N": 1, "N bonded to 3 Ga": 1}}, "shortest_and_longest_bonds_ang": {"Ga–N": [1.82, 2.22]}, "least_and_greatest_bond_angle_deg": [90, 129]}, "at_the_core": {"ang_from_the_core's_middle": 2.4, "side": "away from the extra half-plane (stretched)", "clean_site's_Voronoi_volume_percent_over_the_crystal's": 15.6, "clean_site's_neighbours": {"N": 4}, "electron's_potential_energy_at_the_clean_site_over_the_far_atoms'_eV": -0.58, "nearest_atoms": "4 N at 2.10–2.31 Å", "ang_off_its_site": 0.07, "host_atoms_that_moved_over_0.3_bonds": 0, "Lowdin_charge_e": 1.61, "moment_added_to_the_cell_muB": 0.0, "charge_correction_eV": 0.05, "atoms": ["Mg 0.00 0.00 0.00", "N 0.00 2.01 -0.61", "N 0.00 0.00 2.11", "N -2.05 -0.82 -0.62", "N 2.06 -0.85 -0.62", "N -0.01 0.03 -3.14", "Ga 0.03 -3.14 0.13", "Ga 0.00 1.90 -2.55", "Ga 0.00 1.86 2.62", "Ga 1.68 2.82 0.02", "Ga -1.87 -0.79 2.59", "Ga -1.67 2.84 0.02", "Ga 1.88 -0.82 2.59", "Ga -1.98 -0.81 -2.57", "Ga 2.00 -0.84 -2.57", "N 0.03 -2.84 1.91"]}, "in_the_perfect_crystal": {"nearest_atoms": "4 N at 2.04–2.05 Å", "ang_off_its_site": 0.03, "host_atoms_that_moved_over_0.3_bonds": 0, "Lowdin_charge_e": 1.64, "moment_added_to_the_cell_muB": 0.0, "charge_correction_eV": 0.05, "atoms": ["Mg 0.00 0.00 0.00", "N 0.00 1.93 -0.65", "N 1.67 -0.97 -0.65", "N -1.67 -0.97 -0.65", "N 0.00 0.00 2.05", "Ga 0.00 1.85 -2.56", "Ga 1.60 -0.92 -2.56", "Ga -1.60 -0.92 -2.56", "Ga -1.58 2.76 0.01", "Ga 1.58 2.76 0.01", "Ga 3.18 -0.01 0.01", "Ga -3.18 -0.01 0.01", "Ga -1.60 -2.75 0.01", "Ga 1.60 -2.75 0.01", "Ga 0.00 1.82 2.61", "Ga 1.58 -0.91 2.61", "Ga -1.58 -0.91 2.61", "N 0.00 0.00 -3.20"]}}, "notes_on_the_results": {"doubts": ["With the guest replaced by Ga again, the dislocation relaxed up to 0.29 eV below the clean cell in r²SCAN. In every method such a fall is taken off the binding of each state whose core has changed in that way, which the main one's hasn't. A state that is only about halfway there is unsure by the whole fall, and a level includes any difference between its two charges' falls."]}, "run_times": ["r²SCAN relaxation of the host alone in the dipole's cell, with a search for lower electronic states, in our DFT code (680 atoms): 1,029 s on 32 vCPUs (AMD EPYC).", "a search of a defect's sites and shapes, with the learned potential PET-MAD, 2 runs (672 to 680 atoms): 156 to 296 s each on 16 vCPUs (AMD EPYC, Intel Xeon).", "r²SCAN relaxation of the defect in the dipole's cell, with a search for lower electronic states, in our DFT code, 11 runs (680 atoms): 800 to 14,103 s each on 32 vCPUs (AMD EPYC, Intel Xeon).", "relaxations with a learned potential, and not DFT, 6 runs (672 to 680 atoms): 7 to 12 s each on one shared H100.", "r²SCAN relaxation of the host after the guest has left, in the dipole's cell, with a search for lower electronic states, in our DFT code, 2 runs (680 atoms): 46 to 53 s each on one H100.", "HSE06 single point of the defect in the dipole's cell, with a search for lower electronic states, in our DFT code, 2 runs (680 atoms): 90 to 98 s each on one H100.", "HSE06 single point of the host alone in the dipole's cell, with a search for lower electronic states, in our DFT code (680 atoms): 77 s on one H200.", "r²SCAN relaxation of carriers that the clean core traps, in the dipole's cell, with a search for lower electronic states, in our DFT code, 2 runs (680 atoms): 3,060 to 13,334 s each on 32 vCPUs (AMD EPYC).", "r²SCAN relaxation of carriers that the clean core traps, in the dipole's cell, with a search for lower electronic states, in our DFT code, 7 runs (680 atoms): 47 to 89 s each on one H100.", "HSE06 single point of carriers that the clean core traps, in the dipole's cell, with a search for lower electronic states, in our DFT code (680 atoms): 86 s on one H100.", "dielectric-dependent r²SCAN hybrid single point of the defect in the dipole's cell, with a search for lower electronic states, in our DFT code (680 atoms): 114 s on one H100.", "dielectric-dependent r²SCAN hybrid single point of the host alone in the dipole's cell, with a search for lower electronic states, in our DFT code (680 atoms): 110 s on one H100.", "r²SCAN relaxation of the host alone in the perfect supercell, with a search for lower electronic states, in our DFT code (672 atoms): 531 s on 32 vCPUs (AMD EPYC).", "r²SCAN relaxation of the defect in the perfect supercell, with a search for lower electronic states, in our DFT code, 4 runs (672 atoms): 690 to 1,474 s each on 32 vCPUs (AMD EPYC).", "HSE06 single point of the defect in the perfect supercell, with a search for lower electronic states, in our DFT code (672 atoms): 110 s on one H100.", "HSE06 single point of the host alone in the perfect supercell, with a search for lower electronic states, in our DFT code (672 atoms): 81 s on one H100.", "HSE06 single point of the defect in the perfect supercell, with a search for lower electronic states, in our DFT code (672 atoms): 88 s on one H200.", "dielectric-dependent r²SCAN hybrid single point of the defect in the perfect supercell, with a search for lower electronic states, in our DFT code (672 atoms): 106 s on one H200.", "dielectric-dependent r²SCAN hybrid single point of the host alone in the perfect supercell, with a search for lower electronic states, in our DFT code (672 atoms): 99 s on one H200."]}